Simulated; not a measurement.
{"formula": "InNb4Te4Se4", "space_group": "R3m", "property": "band gap", "method": {"name": "HSE06, without phonons or spin–orbit coupling", "program": "dft", "known_error": "In our one test on a magnet of a 4d or 5d metal HSE06's gap was about 2 eV wider than the measured one, and in 44 magnetic insulators of 3d metals it missed by 0.7 eV on average."}, "notes": ["The least direct gap is taken within one spin.", "Spin–orbit coupling, which is left out, may narrow this gap.", "In our tests on 257 tellurides, it took 0.2 eV off the gap in the median, and up to 0.6.", "HSE06's band edges were sought on its k-mesh, at points where the ground state's bands lie at or near their edges, and where its own levels pointed to a narrower gap. So a place that symmetry doesn't fix is usually taken from those bands, and is only rough.", "An atomic sphere holds only a third to three quarters of a 4d or 5d ion's spin.", "Coordinates of k are in the reciprocal axes of the conventional cell.", "The remaining notes are on the crystal's structure and ground state.", "r²SCAN+rVV10 can choose the wrong magnetic order, or give one to a crystal that really has none."], "caution": "Some of these results are doubtful; see the notes after them.", "structure": {"cell": {"a": 7.802, "c": 19.55}, "sites": [["In", "3a", 0, 0, 0], ["Nb", "3a", 0, 0, 0.3922], ["Nb", "9b", 0.2074, 0.7926, 0.1954], ["Te", "3a", 0, 0, 0.1372], ["Te", "9b", 0.1847, 0.8153, 0.9468], ["Se", "3a", 0, 0, 0.6261], ["Se", "9b", 0.1685, 0.8315, 0.4497]], "relaxed_in": "r²SCAN+rVV10", "starting_structure": "a calculated one, made by putting other elements into a structure from the Materials Project or the Crystallography Open Database and relaxing it with the learned potential PET-OMat"}, "values": {"band_gap_eV": 0.96, "gap_type": "between opposite spins", "valence_top_at": "near k = (0.14, 0, 0.57)", "conduction_bottom_at": "zone-boundary point k = (0, 0.5, 1)", "least_direct_gap_eV": 1.07, "least_direct_gap_at": "zone-boundary point k = (0, 0, 1.5)", "band_gap_with_spin_orbit_eV": null, "sizes_of_the_largest_moments_within_atomic_spheres_μB": {"Nb": 0.46}}, "ground_state": {"method": "r²SCAN+rVV10", "program": "dft", "energy_above_hull_meV_per_atom": 20, "band_gap_eV": 0.44, "band_gap_with_spin_orbit_eV": 0.41, "magnetic_order": "ferromagnetic", "kind_of_order_is_decided_in_this_method": false}, "notes_on_the_results": {"notes": ["The valence top is in the majority spin, and the conduction bottom in the other.", "HSE06 can hold up moments and open a false gap in a compound of a 4d or 5d metal that is really a metal, as many ruthenates and molybdates are.", "HSE06 with spin–orbit coupling isn't set up here for magnets. The change that the coupling makes in r²SCAN+rVV10 would leave a gap of 0.93 eV, but what it does to this partly filled shell there needn't hold in HSE06.", "The remaining notes are on the crystal's structure and ground state.", "The crystal's relaxation began in space group F-43m with 13 atoms in the primitive cell, and didn't keep that symmetry.", "The magnetic order is undecided, since the orders that were compared may have ended in different structures or states."]}, "run_times": {"this_property": ["HSE06 single point with band energies (13 atoms, 3×3×3 k-mesh, bands at 6 k-points, spin-polarised): 2.7 min on 16 vCPUs (AMD EPYC).", "PBEsol+U single point (13 atoms, 2×2×2 k-mesh, spin-polarised): 10 s on 4 vCPUs (AMD EPYC).", "HSE06 single point (13 atoms, 3×3×3 k-mesh, spin-polarised): 68 s on 16 vCPUs (AMD EPYC).", "Together these used 62 vCPU-minutes."]}}